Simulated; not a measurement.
{"formula": "GdBO3", "space_group": "C2/c", "property": "band gap", "method": {"name": "HSE06, without phonons or spin–orbit coupling", "program": "dft"}, "notes": ["HSE06's band edges were sought on its k-mesh, at points where the ground state's bands lie at or near their edges, and where its own levels pointed to a narrower gap. So a place that symmetry doesn't fix is usually taken from those bands, and is only rough.", "HSE06 with spin–orbit coupling isn't set up here for magnets.", "Coordinates of k are in the reciprocal axes of the conventional cell.", "The remaining notes are on the crystal's structure and ground state.", "r²SCAN can choose the wrong magnetic order, or give one to a crystal that really has none."], "caution": "The crystal's structure or ground state is in some doubt; see the notes after the results.", "values": {"band_gap_eV": 6.99, "gap_type": "indirect, but nearly direct", "valence_top_at": "near k = (0.12, 0.23, 0.32)", "conduction_bottom_at": "zone-boundary point k = (1, 0, 0)", "least_direct_gap_eV": 7.01, "least_direct_gap_at": "zone-boundary point k = (1, 0, 0)", "band_gap_with_spin_orbit_eV": null}, "structure": {"cell": {"a": 11.48, "b": 6.638, "c": 9.675, "beta": 112.89}, "sites": [["Gd", "4c", 0.25, 0.25, 0], ["Gd", "8f", 0.0858, 0.2433, 0.4993], ["B", "4e", 0, 0.8208, 0.25], ["B", "8f", 0.1185, 0.4637, 0.247], ["O", "4e", 0, 0.3692, 0.25], ["O", "8f", 0.0475, 0.0691, 0.8898], ["O", "8f", 0.1062, 0.3105, 0.7479], ["O", "8f", 0.1257, 0.409, 0.1058], ["O", "8f", 0.2205, 0.409, 0.3868]], "relaxed_in": "r²SCAN", "starting_structure": "a calculated one from the Materials Project"}, "ground_state": {"method": "r²SCAN", "program": "dft", "energy_above_hull_meV_per_atom": 0, "band_gap_eV": 4.89, "magnetic_order": "antiferromagnetic", "kind_of_order_is_decided_in_this_method": false}, "notes_on_the_results": {"notes": ["The remaining notes are on the crystal's structure and ground state.", "The magnetic order is undecided, since the lowest states are too close to rank with confidence.", "The gap depends on the order: in r²SCAN and on the same k-points, another state, with a net moment of 2.3 μB per formula unit, has a gap that is 0.08 eV narrower."], "on_the_method": {"known_error": "In our tests on 19 crystals other than halides to which it gave over 6 eV, HSE06 missed the measured gap, mostly an edge of absorption, by 0.65 eV on average, and was usually too narrow."}}, "run_times": {"this_property": ["HSE06 single point with band energies (30 atoms, 18 k-points, bands at 8 k-points, spin-polarised): 2.3 min on 16 vCPUs (AMD EPYC)."]}}